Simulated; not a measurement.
{"formula": "SrRu2B2", "space_group": "I4/mmm", "property": "plasma frequency and Fermi velocity", "method": {"name": "r²SCAN", "program": "The DFT code and BoltzTraP2 26.3.1", "known_error": "In our tests on 28 metals, its plasma frequencies missed the measured ones by 13% in the median and were mostly too high, most of all in the magnets Fe and FeSn, at 1.7 and 2.6 times the measured."}, "notes": ["BoltzTraP2 interpolated the bands from 264 irreducible k-points. The sums over the Fermi surface are at 300 K, without spin–orbit coupling. The plasma frequency is Drude's, unscreened. All electrons are taken to have one mean free path λ, which isn't calculated. Correlations that make electrons heavier are left out."], "values": {"plasma_frequency_eV": 2.5, "rms_fermi_velocity_1e5_m_per_s": 3.07, "resistivity_times_mean_free_path_1e-16_ohm_m2": 26.6, "lowest_plasma_frequency_eV": 1.05, "highest_plasma_frequency_eV": 2.97, "resistivity_times_mean_free_path_along_best_axis_1e-16_ohm_m2": 19.5, "resistivity_times_mean_free_path_along_worst_axis_1e-16_ohm_m2": 98.8}, "structure": {"cell": {"a": 4.007, "c": 10.434}, "sites": [["Sr", "2a", 0, 0, 0], ["Ru", "4d", 0, 0.5, 0.25], ["B", "4e", 0, 0, 0.3068]], "relaxed_in": "r²SCAN", "starting_structure": "a calculated one, made by putting other elements into a structure from the Materials Project or the Crystallography Open Database and relaxing it with the learned potential PET-OMat"}, "ground_state": {"method": "r²SCAN", "program": "dft", "energy_above_hull_meV_per_atom": 0, "magnetic_order": "none"}, "notes_on_the_results": {"notes": ["The plasma frequency is 2.97 eV in the ab plane and 1.05 along c, with a root mean square of 2.50. On their own k-mesh, these sums have 0.42 states per eV and atom at the Fermi level.", "The resistivity times λ is 19.5 × 10⁻¹⁶ Ω m² in the ab plane and 98.8 along c, with a harmonic mean of 26.6."]}, "run_times": {"this_property": ["r²SCAN single point with band energies, 3 runs (5 atoms, 512 k-points): from 9 s (bands at 89 k-points) to 14 s (bands at 320 k-points) on 4 vCPUs (AMD EPYC), summing to 37 s.", "BoltzTraP2, band interpolation and Boltzmann transport, 2 runs (5 atoms, 3 bands): 4 s (89 irreducible k-points) and 5 s (264 irreducible k-points) on 4 vCPUs (AMD EPYC).", "Together these used 3.1 vCPU-minutes."]}}